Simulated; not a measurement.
{"formula": "LiRu2(P2O7)2", "space_group": "P-1", "property": "Mössbauer parameters", "of": {"nucleus": "99Ru"}, "method": {"name": "r²SCAN", "program": "dft", "known_error": "In our tests its isomer shifts missed 11 measured ones by 0.06 mm/s on average, of a range of 1.9."}, "notes": ["The parameters are for atoms at rest. Velocities are for the γ ray of 89.4 keV. The coupling is eQVzz, for the excited level's tabulated quadrupole moment Q of +231 mb (Stone, IAEA, INDC(NDS)-0833, 2021). A site's number counts its element's sites in the structure's order.", "The hyperfine field rests on the calculated magnetic order, leaves out its orbital and dipolar parts, which can be as large, and isn't given as a value. In our tests on two oxides, with parallel spins, it was 0.9 and 2.9 times the measured one.", "The isomer shift is against Ru metal, from the density at the nucleus by a straight line that is fitted to the measured shifts of 11 sites. Four of those are complex ions, which we calculated in salts of our own choice. We haven't compared this nucleus's calculated couplings with measured ones.", "The gradients are those of the magnetic state, whose order, uneven filling of the orbitals or slight distortion can give a site a gradient or an asymmetry that the structure's symmetry forbids.", "The gradient at Ru depends on how its open d shell is filled, which spin–orbit coupling, left out here, can change. In our tests on four salts of Fe with nearly degenerate d orbitals, the splittings were mostly 1.6 to 3 times too large.", "The remaining notes are on the crystal's structure and ground state.", "Without a U, r²SCAN can turn an insulating oxide or halide with moments into a metal.", "r²SCAN can give a metal moments that are too large, or that the real one lacks, and can choose the wrong order."], "caution": "The crystal's structure or ground state is in some doubt; see the notes after the results.", "structure": {"cell": {"a": 4.796, "b": 6.851, "c": 8.07, "alpha": 91.65, "beta": 92.09, "gamma": 107.19}, "sites": [["Li", "1a", 0, 0, 0], ["Ru", "1b", 0, 0, 0.5], ["Ru", "1e", 0.5, 0.5, 0], ["P", "2i", 0.0298, 0.6419, 0.7637], ["P", "2i", 0.3848, 0.7614, 0.3037], ["O", "2i", 0.1369, 0.8207, 0.6557], ["O", "2i", 0.125, 0.3041, 0.0849], ["O", "2i", 0.186, 0.8992, 0.307], ["O", "2i", 0.1998, 0.5335, 0.3446], ["O", "2i", 0.2818, 0.5596, 0.809], ["O", "2i", 0.377, 0.2003, 0.5593], ["O", "2i", 0.4881, 0.7591, 0.1268]], "relaxed_in": "r²SCAN", "starting_structure": "a calculated one from the Materials Project"}, "values": {"sites": {"Ru1": {"isomer_shift_mm_per_s": -0.46, "quadrupole_coupling_mm_per_s": 1.1, "Vzz_1e21_V_per_m2": 14.1, "asymmetry": 0.67, "Vzz_axis": "at 27° to its shortest bond (to O)", "contact_hyperfine_field_T": null}, "Ru2": {"isomer_shift_mm_per_s": -0.52, "quadrupole_coupling_mm_per_s": -1.09, "Vzz_1e21_V_per_m2": -14.0, "asymmetry": 0.38, "Vzz_axis": "at 78° to its shortest bond (to O)", "contact_hyperfine_field_T": null}}, "mean_isomer_shift_mm_per_s": -0.49}, "ground_state": {"method": "r²SCAN", "program": "dft", "energy_above_hull_meV_per_atom": 8, "magnetic_order": "ferromagnetic"}, "notes_on_the_results": {"notes": ["At Ru1 the calculation gives a contact hyperfine field of −28.5 T, counted as positive along the crystal's net spin moment.", "At Ru2 the calculation gives a contact hyperfine field of −28.2 T, counted as positive along the crystal's net spin moment.", "By Löwdin's projections, Ru1's d orbitals hold 6.17 electrons, and dxy + dx²−y² − (dxz + dyz)/2 − dz² is +0.46, with z along the axis of Vzz; Ru2's d orbitals hold 6.26 electrons, and dxy + dx²−y² − (dxz + dyz)/2 − dz² is −0.60, with z along the axis of Vzz. These counts move charge from anions to cations, so they compare only between sites with like neighbours, and to about 0.03 electron. A positive imbalance makes Vzz more positive, but uneven p orbitals, which aren't counted, often outweigh it.", "The remaining notes are on the crystal's structure and ground state.", "The ground state leaves out spin–orbit coupling, which is strong on Ru, and can change or remove the moments, and with them the order and any gap."]}, "run_times": {"this_property": ["r²SCAN single point with electric field gradients, 2 runs (21 atoms, spin-polarised): 2.2 min (378 k-points) and 4.3 min (780 k-points) on 16 vCPUs (Intel Xeon).", "r²SCAN single point (21 atoms, 432 k-points, spin-polarised): 2.6 min on 16 vCPUs (Intel Xeon).", "Together these used 2.5 vCPU-hours."]}}